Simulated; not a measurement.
{"series": "On surfaces of AlF₃, a metal atom takes 1 acac in exchange for the surface's halide", "what_changes": "the face or the site", "about": "These values are gathered from the members' own records, and the series may have further members that aren't given here. A pair of members is compared in the methods that have both. The methods disagree on it if two put it in opposite orders, each by more than any stated margin, and it's otherwise too close to tell if one is within that margin. Signs are counted likewise. A percentage is null where the mean size is within the margin. Agreement between methods doesn't show that they're right.", "quantities": [{"quantity": "the energy to take up the last ligand from its acid, in eV", "methods_and_checks": ["A model of a step in thermal atomic layer etching. Materials and reagents are varied systematically, so this pair needn't be a known or workable etch. Each value is the energy of its equation's right side less the left, so a large positive one is a very unfavourable step. What isn't in square brackets is a gas. Each gas is the one written molecule, though some would condense or form dimers, as those of Al and Ga do strongly. Plane-wave PAW DFT, with no zero-point terms. Learned potentials proposed the structures, r²SCAN+rVV10 converged them, and any other method is a single point on those. RPBE has no dispersion term, so can put a state that dispersion binds, as it does a large adsorbed molecule, far too high. This sort missed our check against the temperatures at which chlorosilanes and TiCl₄ begin to etch fluoride powders, which tests only an order. Over 17 cases, the energy of an atom's whole removal from one flat face in r²SCAN+rVV10 put 28 of 38 like pairs (74%) in the measured order, where the mark was 75% and chance gives 50%. Those cases rest on seven slabs, and no other ligand or sort of surface was tested. With two or more ligands on the atom, one search alone can miss a far lower form. "], "members": [{"member": "amorphous AlF₃", "note": "[surface] + Hacac → [Al with 1 acac] + HF. acac is acetylacetonate. Its own record lists a doubt.", "r²SCAN+rVV10": -0.47, "HSE06-D3(BJ)": -0.45, "rev-vdW-DF2": -0.38, "RPBE": 0.07, "ωB97M-V": -0.57}, {"member": "α-AlF₃(01-12) at its fivefold site", "note": "[surface] + Hacac → [Al with 1 acac] + HF. acac is acetylacetonate.", "r²SCAN+rVV10": -1.24, "HSE06-D3(BJ)": -1.2, "rev-vdW-DF2": -1.02, "RPBE": -0.2, "ωB97M-V": -1.32}, {"member": "α-AlF₃(01-12) at its sixfold site", "note": "[surface] + Hacac → [Al with 1 acac] + HF. acac is acetylacetonate.", "r²SCAN+rVV10": -1.25, "HSE06-D3(BJ)": -1.23, "rev-vdW-DF2": -1.05, "RPBE": -0.24, "ωB97M-V": -1.33}, {"member": "α-AlF₃(01-12) with one added AlF₃ unit", "note": "[surface] + Hacac → [Al with 1 acac] + HF. acac is acetylacetonate. By a learned potential, the surface with 1 acac on its Al atom and 1 F fewer is metastable by about 0.3 eV.", "r²SCAN+rVV10": -0.8, "HSE06-D3(BJ)": -0.67, "rev-vdW-DF2": -0.63, "ωB97M-V": -0.93}, {"member": "α-AlF₃(11-20)", "note": "[surface] + Hacac → [Al with 1 acac] + HF. acac is acetylacetonate.", "r²SCAN+rVV10": -1.51, "HSE06-D3(BJ)": -1.51, "rev-vdW-DF2": -1.31, "RPBE": -0.62, "ωB97M-V": -1.58}]}, {"quantity": "the energy for the atom to leave with its ligands, in eV", "methods_and_checks": ["A model of a step in thermal atomic layer etching. Materials and reagents are varied systematically, so this pair needn't be a known or workable etch. Each value is the energy of its equation's right side less the left, so a large positive one is a very unfavourable step. What isn't in square brackets is a gas. Each gas is the one written molecule, though some would condense or form dimers, as those of Al and Ga do strongly. Plane-wave PAW DFT, with no zero-point terms. Learned potentials proposed the structures, r²SCAN+rVV10 converged them, and any other method is a single point on those. RPBE has no dispersion term, so can put a state that dispersion binds, as it does a large adsorbed molecule, far too high. This sort missed our check against the temperatures at which chlorosilanes and TiCl₄ begin to etch fluoride powders, which tests only an order. Over 17 cases, the energy of an atom's whole removal from one flat face in r²SCAN+rVV10 put 28 of 38 like pairs (74%) in the measured order, where the mark was 75% and chance gives 50%. Those cases rest on seven slabs, and no other ligand or sort of surface was tested. With two or more ligands on the atom, one search alone can miss a far lower form. "], "members": [{"member": "amorphous AlF₃", "note": "[Al with 1 acac] → [vacancy] + AlF₂(acac). Its own record lists a doubt.", "r²SCAN+rVV10": 3.66, "HSE06-D3(BJ)": 3.19, "rev-vdW-DF2": 3.03, "RPBE": 1.47, "ωB97M-V": 3.56}, {"member": "α-AlF₃(01-12) at its fivefold site", "note": "[Al with 1 acac] → [vacancy] + AlF₂(acac). In r²SCAN+rVV10 the vacancy can heal by 0.7 eV.", "r²SCAN+rVV10": 5.73, "HSE06-D3(BJ)": 5.24, "rev-vdW-DF2": 4.74, "RPBE": 2.55, "ωB97M-V": 5.57}, {"member": "α-AlF₃(01-12) at its sixfold site", "note": "[Al with 1 acac] → [vacancy] + AlF₂(acac). In r²SCAN+rVV10 the vacancy can heal by 0.8 eV.", "r²SCAN+rVV10": 5.81, "HSE06-D3(BJ)": 5.33, "rev-vdW-DF2": 4.82, "RPBE": 2.67, "ωB97M-V": 5.64}, {"member": "α-AlF₃(01-12) with one added AlF₃ unit", "note": "[Al with 1 acac] → [vacancy] + AlF₂(acac). By a learned potential, the surface with 1 acac on its Al atom and 1 F fewer is metastable by about 0.3 eV.", "r²SCAN+rVV10": 3.11, "HSE06-D3(BJ)": 2.67, "rev-vdW-DF2": 2.44, "RPBE": 0.41, "ωB97M-V": 3.03}, {"member": "α-AlF₃(11-20)", "note": "[Al with 1 acac] → [vacancy] + AlF₂(acac). In r²SCAN+rVV10 the vacancy can heal by 0.9 eV.", "r²SCAN+rVV10": 4.59, "HSE06-D3(BJ)": 4.23, "rev-vdW-DF2": 3.79, "RPBE": 1.97, "ωB97M-V": 4.42}], "agreement": {"margin": 0.03, "all methods but RPBE": {"on_each_member's_sign": {"agree": 5, "disagree": 0}, "on_each_pair's_order": {"agree": 10, "disagree": 0}}, "all methods": {"on_each_member's_sign": {"agree": 5, "disagree": 0}, "on_each_pair's_order": {"agree": 10, "disagree": 0}}, "HSE06-D3(BJ) against r²SCAN+rVV10": {"on_each_member's_sign": {"agree": 5, "disagree": 0}, "on_each_pair's_order": {"agree": 10, "disagree": 0}, "mean_difference": -0.448, "mean_absolute_difference_as_percent_of_the_mean_size": 9.8, "mean_absolute_difference_in_changes_between_members_as_percent_of_their_mean_size": 4.0}, "rev-vdW-DF2 against r²SCAN+rVV10": {"on_each_member's_sign": {"agree": 5, "disagree": 0}, "on_each_pair's_order": {"agree": 10, "disagree": 0}, "mean_difference": -0.816, "mean_absolute_difference_as_percent_of_the_mean_size": 17.8, "mean_absolute_difference_in_changes_between_members_as_percent_of_their_mean_size": 13.9}, "ωB97M-V against r²SCAN+rVV10": {"on_each_member's_sign": {"agree": 5, "disagree": 0}, "on_each_pair's_order": {"agree": 10, "disagree": 0}, "mean_difference": -0.136, "mean_absolute_difference_as_percent_of_the_mean_size": 3.0, "mean_absolute_difference_in_changes_between_members_as_percent_of_their_mean_size": 3.3}, "RPBE against r²SCAN+rVV10": {"on_each_member's_sign": {"agree": 5, "disagree": 0}, "on_each_pair's_order": {"agree": 10, "disagree": 0}, "mean_difference": -2.77, "mean_absolute_difference_as_percent_of_the_mean_size": 60.4, "mean_absolute_difference_in_changes_between_members_as_percent_of_their_mean_size": 33.5}}}, {"quantity": "the energy of the whole removal from this site, in eV", "methods_and_checks": ["A model of a step in thermal atomic layer etching. Materials and reagents are varied systematically, so this pair needn't be a known or workable etch. Each value is the energy of its equation's right side less the left, so a large positive one is a very unfavourable step. What isn't in square brackets is a gas. Each gas is the one written molecule, though some would condense or form dimers, as those of Al and Ga do strongly. Plane-wave PAW DFT, with no zero-point terms. Learned potentials proposed the structures, r²SCAN+rVV10 converged them, and any other method is a single point on those. RPBE has no dispersion term, so can put a state that dispersion binds, as it does a large adsorbed molecule, far too high. This sort missed our check against the temperatures at which chlorosilanes and TiCl₄ begin to etch fluoride powders, which tests only an order. Over 17 cases, the energy of an atom's whole removal from one flat face in r²SCAN+rVV10 put 28 of 38 like pairs (74%) in the measured order, where the mark was 75% and chance gives 50%. Those cases rest on seven slabs, and no other ligand or sort of surface was tested. With two or more ligands on the atom, one search alone can miss a far lower form. "], "members": [{"member": "amorphous AlF₃", "note": "[surface] + Hacac → [vacancy] + AlF₂(acac) + HF. Its own record lists a doubt.", "r²SCAN+rVV10": 3.2, "HSE06-D3(BJ)": 2.74, "rev-vdW-DF2": 2.65, "RPBE": 1.54, "ωB97M-V": 2.99}, {"member": "α-AlF₃(01-12) at its fivefold site", "note": "[surface] + Hacac → [vacancy] + AlF₂(acac) + HF. In r²SCAN+rVV10 the vacancy can heal by 0.7 eV.", "r²SCAN+rVV10": 4.5, "HSE06-D3(BJ)": 4.04, "rev-vdW-DF2": 3.72, "RPBE": 2.35, "ωB97M-V": 4.25}, {"member": "α-AlF₃(01-12) at its sixfold site", "note": "[surface] + Hacac → [vacancy] + AlF₂(acac) + HF. In r²SCAN+rVV10 the vacancy can heal by 0.8 eV.", "r²SCAN+rVV10": 4.56, "HSE06-D3(BJ)": 4.11, "rev-vdW-DF2": 3.78, "RPBE": 2.43, "ωB97M-V": 4.31}, {"member": "α-AlF₃(01-12) with one added AlF₃ unit", "note": "[surface] + Hacac → [vacancy] + AlF₂(acac) + HF.", "r²SCAN+rVV10": 2.32, "HSE06-D3(BJ)": 2.0, "rev-vdW-DF2": 1.81, "RPBE": 0.93, "ωB97M-V": 2.1}, {"member": "α-AlF₃(11-20)", "note": "[surface] + Hacac → [vacancy] + AlF₂(acac) + HF. In r²SCAN+rVV10 the vacancy can heal by 0.9 eV.", "r²SCAN+rVV10": 3.09, "HSE06-D3(BJ)": 2.72, "rev-vdW-DF2": 2.48, "RPBE": 1.35, "ωB97M-V": 2.84}], "agreement": {"margin": 0.03, "all methods but RPBE": {"on_each_member's_sign": {"agree": 5, "disagree": 0}, "on_each_pair's_order": {"agree": 9, "disagree": 0, "too_close_to_tell": 1}}, "all methods": {"on_each_member's_sign": {"agree": 5, "disagree": 0}, "on_each_pair's_order": {"agree": 9, "disagree": 0, "too_close_to_tell": 1}}, "HSE06-D3(BJ) against r²SCAN+rVV10": {"on_each_member's_sign": {"agree": 5, "disagree": 0}, "on_each_pair's_order": {"agree": 9, "disagree": 0, "too_close_to_tell": 1}, "mean_difference": -0.412, "mean_absolute_difference_as_percent_of_the_mean_size": 11.7, "mean_absolute_difference_in_changes_between_members_as_percent_of_their_mean_size": 6.3}, "rev-vdW-DF2 against r²SCAN+rVV10": {"on_each_member's_sign": {"agree": 5, "disagree": 0}, "on_each_pair's_order": {"agree": 10, "disagree": 0}, "mean_difference": -0.646, "mean_absolute_difference_as_percent_of_the_mean_size": 18.3, "mean_absolute_difference_in_changes_between_members_as_percent_of_their_mean_size": 13.1}, "ωB97M-V against r²SCAN+rVV10": {"on_each_member's_sign": {"agree": 5, "disagree": 0}, "on_each_pair's_order": {"agree": 10, "disagree": 0}, "mean_difference": -0.236, "mean_absolute_difference_as_percent_of_the_mean_size": 6.7, "mean_absolute_difference_in_changes_between_members_as_percent_of_their_mean_size": 1.9}, "RPBE against r²SCAN+rVV10": {"on_each_member's_sign": {"agree": 5, "disagree": 0}, "on_each_pair's_order": {"agree": 10, "disagree": 0}, "mean_difference": -1.81, "mean_absolute_difference_as_percent_of_the_mean_size": 51.3, "mean_absolute_difference_in_changes_between_members_as_percent_of_their_mean_size": 33.8}}}, {"quantity": "the energy to take up the last ligand from another reagent, in eV", "methods_and_checks": ["A model of a step in thermal atomic layer etching. Materials and reagents are varied systematically, so this pair needn't be a known or workable etch. Each value is the energy of its equation's right side less the left, so a large positive one is a very unfavourable step. What isn't in square brackets is a gas. Each gas is the one written molecule, though some would condense or form dimers, as those of Al and Ga do strongly. Plane-wave PAW DFT, with no zero-point terms. Learned potentials proposed the structures, r²SCAN+rVV10 converged them, and any other method is a single point on those. RPBE has no dispersion term, so can put a state that dispersion binds, as it does a large adsorbed molecule, far too high. This sort missed our check against the temperatures at which chlorosilanes and TiCl₄ begin to etch fluoride powders, which tests only an order. Over 17 cases, the energy of an atom's whole removal from one flat face in r²SCAN+rVV10 put 28 of 38 like pairs (74%) in the measured order, where the mark was 75% and chance gives 50%. Those cases rest on seven slabs, and no other ligand or sort of surface was tested. With two or more ligands on the atom, one search alone can miss a far lower form. "], "members": [{"member": "amorphous AlF₃", "note": "[surface] + Sn(acac)₂ → [Al with 1 acac] + SnF(acac). Its own record lists a doubt.", "r²SCAN+rVV10": -0.7, "HSE06-D3(BJ)": -0.68, "rev-vdW-DF2": -0.64, "RPBE": -0.49, "ωB97M-V": -0.72}, {"member": "α-AlF₃(01-12) at its fivefold site", "note": "[surface] + Sn(acac)₂ → [Al with 1 acac] + SnF(acac).", "r²SCAN+rVV10": -1.46, "HSE06-D3(BJ)": -1.43, "rev-vdW-DF2": -1.29, "RPBE": -0.77, "ωB97M-V": -1.47}, {"member": "α-AlF₃(01-12) at its sixfold site", "note": "[surface] + Sn(acac)₂ → [Al with 1 acac] + SnF(acac).", "r²SCAN+rVV10": -1.48, "HSE06-D3(BJ)": -1.45, "rev-vdW-DF2": -1.31, "RPBE": -0.81, "ωB97M-V": -1.48}, {"member": "α-AlF₃(01-12) with one added AlF₃ unit", "note": "[surface] + Sn(acac)₂ → [Al with 1 acac] + SnF(acac). By a learned potential, the surface with 1 acac on its Al atom and 1 F fewer is metastable by about 0.3 eV.", "r²SCAN+rVV10": -1.03, "HSE06-D3(BJ)": -0.9, "rev-vdW-DF2": -0.89, "RPBE": -0.05, "ωB97M-V": -1.08}, {"member": "α-AlF₃(11-20)", "note": "[surface] + Sn(acac)₂ → [Al with 1 acac] + SnF(acac).", "r²SCAN+rVV10": -1.74, "HSE06-D3(BJ)": -1.74, "rev-vdW-DF2": -1.57, "RPBE": -1.19, "ωB97M-V": -1.72}], "agreement": {"margin": 0.03, "all methods but RPBE": {"on_each_member's_sign": {"agree": 5, "disagree": 0}, "on_each_pair's_order": {"agree": 9, "disagree": 0, "too_close_to_tell": 1}}, "all methods": {"on_each_member's_sign": {"agree": 5, "disagree": 0}, "on_each_pair's_order": {"agree": 8, "disagree": 1, "too_close_to_tell": 1}}, "HSE06-D3(BJ) against r²SCAN+rVV10": {"on_each_member's_sign": {"agree": 5, "disagree": 0}, "on_each_pair's_order": {"agree": 9, "disagree": 0, "too_close_to_tell": 1}, "mean_difference": 0.042, "mean_absolute_difference_as_percent_of_the_mean_size": 3.3, "mean_absolute_difference_in_changes_between_members_as_percent_of_their_mean_size": 10.7}, "rev-vdW-DF2 against r²SCAN+rVV10": {"on_each_member's_sign": {"agree": 5, "disagree": 0}, "on_each_pair's_order": {"agree": 9, "disagree": 0, "too_close_to_tell": 1}, "mean_difference": 0.142, "mean_absolute_difference_as_percent_of_the_mean_size": 11.1, "mean_absolute_difference_in_changes_between_members_as_percent_of_their_mean_size": 9.9}, "ωB97M-V against r²SCAN+rVV10": {"on_each_member's_sign": {"agree": 5, "disagree": 0}, "on_each_pair's_order": {"agree": 9, "disagree": 0, "too_close_to_tell": 1}, "mean_difference": -0.012, "mean_absolute_difference_as_percent_of_the_mean_size": 1.6, "mean_absolute_difference_in_changes_between_members_as_percent_of_their_mean_size": 6.3}, "RPBE against r²SCAN+rVV10": {"on_each_member's_sign": {"agree": 5, "disagree": 0}, "on_each_pair's_order": {"agree": 8, "disagree": 1, "too_close_to_tell": 1}, "mean_difference": 0.62, "mean_absolute_difference_as_percent_of_the_mean_size": 48.4, "mean_absolute_difference_in_changes_between_members_as_percent_of_their_mean_size": 66.4}}}, {"quantity": "the energy of the whole removal from this site by that reagent, in eV", "methods_and_checks": ["A model of a step in thermal atomic layer etching. Materials and reagents are varied systematically, so this pair needn't be a known or workable etch. Each value is the energy of its equation's right side less the left, so a large positive one is a very unfavourable step. What isn't in square brackets is a gas. Each gas is the one written molecule, though some would condense or form dimers, as those of Al and Ga do strongly. Plane-wave PAW DFT, with no zero-point terms. Learned potentials proposed the structures, r²SCAN+rVV10 converged them, and any other method is a single point on those. RPBE has no dispersion term, so can put a state that dispersion binds, as it does a large adsorbed molecule, far too high. This sort missed our check against the temperatures at which chlorosilanes and TiCl₄ begin to etch fluoride powders, which tests only an order. Over 17 cases, the energy of an atom's whole removal from one flat face in r²SCAN+rVV10 put 28 of 38 like pairs (74%) in the measured order, where the mark was 75% and chance gives 50%. Those cases rest on seven slabs, and no other ligand or sort of surface was tested. With two or more ligands on the atom, one search alone can miss a far lower form. "], "members": [{"member": "amorphous AlF₃", "note": "[surface] + Sn(acac)₂ → [vacancy] + AlF₂(acac) + SnF(acac). Its own record lists a doubt.", "r²SCAN+rVV10": 2.97, "HSE06-D3(BJ)": 2.51, "rev-vdW-DF2": 2.39, "RPBE": 0.97, "ωB97M-V": 2.84}, {"member": "α-AlF₃(01-12) at its fivefold site", "note": "[surface] + Sn(acac)₂ → [vacancy] + AlF₂(acac) + SnF(acac). In r²SCAN+rVV10 the vacancy can heal by 0.7 eV.", "r²SCAN+rVV10": 4.27, "HSE06-D3(BJ)": 3.81, "rev-vdW-DF2": 3.46, "RPBE": 1.78, "ωB97M-V": 4.1}, {"member": "α-AlF₃(01-12) at its sixfold site", "note": "[surface] + Sn(acac)₂ → [vacancy] + AlF₂(acac) + SnF(acac). In r²SCAN+rVV10 the vacancy can heal by 0.8 eV.", "r²SCAN+rVV10": 4.34, "HSE06-D3(BJ)": 3.88, "rev-vdW-DF2": 3.51, "RPBE": 1.87, "ωB97M-V": 4.16}, {"member": "α-AlF₃(01-12) with one added AlF₃ unit", "note": "[surface] + Sn(acac)₂ → [vacancy] + AlF₂(acac) + SnF(acac).", "r²SCAN+rVV10": 2.09, "HSE06-D3(BJ)": 1.77, "rev-vdW-DF2": 1.55, "RPBE": 0.36, "ωB97M-V": 1.96}, {"member": "α-AlF₃(11-20)", "note": "[surface] + Sn(acac)₂ → [vacancy] + AlF₂(acac) + SnF(acac). In r²SCAN+rVV10 the vacancy can heal by 0.9 eV.", "r²SCAN+rVV10": 2.86, "HSE06-D3(BJ)": 2.49, "rev-vdW-DF2": 2.22, "RPBE": 0.78, "ωB97M-V": 2.7}], "agreement": {"margin": 0.03, "all methods but RPBE": {"on_each_member's_sign": {"agree": 5, "disagree": 0}, "on_each_pair's_order": {"agree": 9, "disagree": 0, "too_close_to_tell": 1}}, "all methods": {"on_each_member's_sign": {"agree": 5, "disagree": 0}, "on_each_pair's_order": {"agree": 9, "disagree": 0, "too_close_to_tell": 1}}, "HSE06-D3(BJ) against r²SCAN+rVV10": {"on_each_member's_sign": {"agree": 5, "disagree": 0}, "on_each_pair's_order": {"agree": 9, "disagree": 0, "too_close_to_tell": 1}, "mean_difference": -0.414, "mean_absolute_difference_as_percent_of_the_mean_size": 12.5, "mean_absolute_difference_in_changes_between_members_as_percent_of_their_mean_size": 6.3}, "rev-vdW-DF2 against r²SCAN+rVV10": {"on_each_member's_sign": {"agree": 5, "disagree": 0}, "on_each_pair's_order": {"agree": 10, "disagree": 0}, "mean_difference": -0.68, "mean_absolute_difference_as_percent_of_the_mean_size": 20.6, "mean_absolute_difference_in_changes_between_members_as_percent_of_their_mean_size": 13.7}, "ωB97M-V against r²SCAN+rVV10": {"on_each_member's_sign": {"agree": 5, "disagree": 0}, "on_each_pair's_order": {"agree": 10, "disagree": 0}, "mean_difference": -0.154, "mean_absolute_difference_as_percent_of_the_mean_size": 4.7, "mean_absolute_difference_in_changes_between_members_as_percent_of_their_mean_size": 2.4}, "RPBE against r²SCAN+rVV10": {"on_each_member's_sign": {"agree": 5, "disagree": 0}, "on_each_pair's_order": {"agree": 10, "disagree": 0}, "mean_difference": -2.15, "mean_absolute_difference_as_percent_of_the_mean_size": 65.2, "mean_absolute_difference_in_changes_between_members_as_percent_of_their_mean_size": 33.7}}}]}